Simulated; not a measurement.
{"subject": "Segregation of P to the coincidence interface of Mo(110) with Ru(0001)", "series": ["Guests at the coincidence interface of Mo(110) with Ru(0001), in which the guest changes", "P at the interfaces of Mo (bcc), in which the other material or the faces that meet changes"], "method": "Plane-wave PAW r²SCAN, at a cutoff of 450 eV, with no spin–orbit coupling, zero-point energy or entropy. The periodic cell has 154 sites and one guest for every 1.05 nm² of the interface, 9.5 Å from its images. Its size is fixed, and its second interface, whose atoms are held, is 13.3 Å away across the Mo. The learned potential PET-MAD proposed forms at the interface from 84 starts. r²SCAN relaxed 7 of those forms, mostly the likeliest to be lowest. The perfect crystal, in a cell of 128 sites, was searched likewise. The starts had the guest both on sites and in holes, and an atom that it replaces goes to the perfect crystal. A guest beside a vacancy wasn't tried, and a large one may lie lower there. Nor was it tried on the sites of the Ru or inside that, where it may lie lower. Relaxations ran to 0.015 eV/Å, looser than the program's default, on 4 k-points with a Gaussian smearing of 0.25 eV. Each energy is a single point on 24 k-points, at a smearing of 0.15 eV, with a search for lower electronic states, extrapolated to no smearing. In those the program solves a few k-points and interpolates to the rest, which isn't its default, and the search's trials take a coarser mesh. The other cells' meshes are about as dense. The other methods are such single points on r²SCAN's lowest structures, scaled to their own volume of Mo: PBEsol (360 eV, lengths × 0.9932) and RPBE (360 eV, lengths × 1.008). Neighbours are an element's atoms up to 1.25 times as far as its nearest. A segregation energy is a form's energy less that of the guest's lowest form in the perfect crystal, so a negative one means that the interface binds it. Whether the guest would dissolve or precipitate isn't tested.", "known_errors": "In our tests on 6 cases at interfaces, twice the area moved the lowest segregation energy by 0.04 eV on average (8% of the mean size, and at most 0.11 eV), and the change in the work of separation by 0.07 eV on average (8% of the mean size, and at most 0.18 eV). Harder searches on other potentials found a form over 0.05 eV lower, in the bulk or at the interface, in none of 20 random cases, and on the faces in 4 of 20. None of those tests had a compound wire or SiO2. ", "lab_check": "Too few measurements could be compared to pass or fail our segregation energies at interfaces. Against the only one, a loosely measured enthalpy at Al's interface with Al₂O₃, r²SCAN bound the guest too weakly, by 57% of the measured size.", "clean_interface": {"method": "r²SCAN", "surface_cells_of_wire_and_partner": [15, 16], "angle_between_their_shortest_lattice_vectors_deg": 24.7, "wire_strain_percent": 0, "partner_principal_strains_percent": [3.0, 0.9], "wire_thickness_A": 13.3, "partner_thickness_A": 8.6, "wire_atoms_in_a_full_layer": 15, "wire_atoms_added_at_the_interface": 0, "wires_outer_layers": [{"atoms": 15, "spacing_from_the_partners_first_layer_A": 2.27}], "pairs_across_the_interface": {"Mo-Ru": {"shortest_A": 2.43, "within_3.6_A": {"pairs_per_nm2": 51.3, "mean_A": 2.94}}}, "work_of_separation_J_m2": 4.95, "work_of_parting_one_layer_within_the_wire_J_m2": 5.99, "found_by": "learned potentials' searches over translations and the number of the wire's atoms, with the lowest forms relaxed in r²SCAN. The orientation and termination were chosen, and the interface was kept sharp."}, "in_the_perfect_crystal": [{"form": "in place of Mo", "r²SCAN": {"site_without_the_guest": {"neighbours": "14 Mo at a mean 2.91 Å", "Voronoi_volume_A3": 15.6}, "guest_to_neighbours_A": {"Mo": [2.72, 2.72, 2.72, 2.72, 2.72, 2.72, 2.72, 2.72, 3.14, 3.14, 3.14, 3.14, 3.14, 3.14]}, "guest_Voronoi_volume_A3": 15.5, "largest_move_of_the_host_A": 0.01, "guest_Bader_charge_e": -1.04}}], "at_the_interface": [{"form": "in place of Mo, 1.1 Å from the plane", "such_places_per_nm2": 1.9, "r²SCAN": {"site_without_the_guest": {"neighbours": "1 Ru at a mean 2.43 Å and 10 Mo at a mean 2.90 Å", "Voronoi_volume_A3": 15.9}, "guest_off_that_site_A": 0.39, "guest_to_neighbours_A": {"Ru": [2.34], "Mo": [2.48, 2.48, 2.64, 2.68, 2.7, 2.73, 2.91, 2.94]}, "guest_Voronoi_volume_A3": 14.3, "largest_move_of_the_host_A": 0.36, "guest_Bader_charge_e": -0.95, "segregation_energy_eV": -1.14}}, {"form": "in place of Mo, 1.1 Å from the plane (the roomiest site)", "such_places_per_nm2": 0.95, "r²SCAN": {"site_without_the_guest": {"neighbours": "1 Ru at a mean 2.43 Å and 10 Mo at a mean 2.90 Å", "Voronoi_volume_A3": 15.9}, "guest_off_that_site_A": 0.39, "guest_to_neighbours_A": {"Ru": [2.33], "Mo": [2.48, 2.49, 2.69, 2.69, 2.71, 2.71, 2.93, 2.93]}, "guest_Voronoi_volume_A3": 14.3, "largest_move_of_the_host_A": 0.35, "guest_Bader_charge_e": -0.93, "segregation_energy_eV": -1.08}}, {"form": "in place of Mo, 1.1 Å from the plane", "such_places_per_nm2": 1.9, "r²SCAN": {"site_without_the_guest": {"neighbours": "2 Ru at a mean 2.72 Å and 10 Mo at a mean 2.90 Å", "Voronoi_volume_A3": 15.7}, "guest_off_that_site_A": 0.31, "guest_to_neighbours_A": {"Ru": [2.35], "Mo": [2.51, 2.51, 2.67, 2.68, 2.7, 2.72, 2.97, 2.97]}, "guest_Voronoi_volume_A3": 14.6, "largest_move_of_the_host_A": 0.32, "guest_Bader_charge_e": -0.91, "segregation_energy_eV": -0.84}}, {"form": "in place of Mo, 1.1 Å from the plane", "such_places_per_nm2": 1.9, "r²SCAN": {"site_without_the_guest": {"neighbours": "3 Ru at a mean 2.82 Å and 10 Mo at a mean 2.90 Å", "Voronoi_volume_A3": 15.6}, "guest_to_neighbours_A": {"Ru": [2.41], "Mo": [2.55, 2.57, 2.66, 2.66, 2.68, 2.71, 3.0, 3.05]}, "guest_Voronoi_volume_A3": 14.8, "largest_move_of_the_host_A": 0.24, "guest_Bader_charge_e": -0.9, "segregation_energy_eV": -0.74}}, {"form": "in place of Mo, 1.1 Å from the plane (the tightest site)", "such_places_per_nm2": 1.9, "r²SCAN": {"site_without_the_guest": {"neighbours": "3 Ru at a mean 2.77 Å and 10 Mo at a mean 2.89 Å", "Voronoi_volume_A3": 15.3}, "guest_to_neighbours_A": {"Ru": [2.49, 2.87, 3.05], "Mo": [2.57, 2.62, 2.64, 2.64, 2.67, 2.72, 3.05, 3.12, 3.2]}, "guest_Voronoi_volume_A3": 14.8, "largest_move_of_the_host_A": 0.18, "guest_Bader_charge_e": -0.89, "segregation_energy_eV": -0.62}}, {"form": "in place of Mo, 1.2 Å from the plane", "such_places_per_nm2": 0.95, "r²SCAN": {"site_without_the_guest": {"neighbours": "3 Ru at a mean 2.78 Å and 10 Mo at a mean 2.89 Å", "Voronoi_volume_A3": 15.6}, "guest_to_neighbours_A": {"Ru": [2.33], "Mo": [2.54, 2.56, 2.72, 2.74, 2.77, 2.77, 2.97, 2.98, 2.98]}, "guest_Voronoi_volume_A3": 14.8, "largest_move_of_the_host_A": 0.31, "guest_Bader_charge_e": -0.83, "segregation_energy_eV": -0.58}}], "lowest_form": {"segregation_energy_eV": {"r²SCAN": -1.14, "PBEsol": -1.03, "RPBE": -1.07}, "agreement": "The methods agree on the sign. In r²SCAN, PBEsol and RPBE the interface binds the guest. They span 0.11 eV, or 10% of the largest."}, "cohesion": {"method": "The cell is parted between its two materials by 13 Å of vacuum, with a dipole correction, and relaxed. The change in the work of separation is the guest's energy on the faces less that in its lowest form at the interface (Rice and Wang's measure), so a positive one strengthens it and a negative one embrittles it. This is ideal brittle parting, with no plasticity, and it matters only as far as the guest gathers there. r²SCAN relaxed 3 of the potential's forms on the faces. The two materials stay joined at the cell's second interface.", "lab_check": "This sort missed its lab check, of the sign of a guest's effect on adhesion. With the guest in the lowest form that counted on either face, r²SCAN (in some cases r²SCAN+rVV10) had the right sign in 12 of 13 cases where it lowers a measured adhesion, and in 6 of 11 where it raises one (3 of 11 before we found values on oxides' faces unsound, and stopped counting them). With the guest kept on the wire's face those were 9 of 13 and 9 of 11. Most of the measurements are loose, and a bare face can be far more reactive than a real one.", "with_the_guest_on_the_face_of_the_wire": {"form": "added, 1.7 Å beyond the outermost plane of the face of Mo", "r²SCAN": {"guest_to_neighbours_A": {"Mo": [2.37, 2.37, 2.74, 2.74]}, "largest_move_of_the_host_A": 0.09, "guest_Bader_charge_e": -0.84, "change_in_work_function_eV": 0.16, "segregation_energy_eV": -2.47}, "change_in_work_of_separation_eV_per_guest": {"r²SCAN": -1.33, "PBEsol": -1.03, "RPBE": -1.27}, "at_this_coverage": {"r²SCAN": {"J_m2": -0.2, "percent_of_the_clean_work": -4.1}}, "agreement": "The methods agree on the sign. In r²SCAN, PBEsol and RPBE it lowers the work of separation of the interface. They span 0.30 eV, or 23% of the largest."}, "with_the_guest_on_the_face_of_the_other_material": {"form": "added, 1.5 Å beyond the outermost plane of the face of Ru", "r²SCAN": {"guest_to_neighbours_A": {"Ru": [2.28, 2.28, 2.28]}, "largest_move_of_the_host_A": 0.18, "guest_Bader_charge_e": -0.2, "change_in_work_function_eV": 0.11, "segregation_energy_eV": -2.44}, "change_in_work_of_separation_eV_per_guest": {"r²SCAN": -1.3, "PBEsol": -1.03, "RPBE": -1.17}, "at_this_coverage": {"r²SCAN": {"J_m2": -0.2, "percent_of_the_clean_work": -4.0}}, "agreement": "The methods agree on the sign. In r²SCAN, PBEsol and RPBE it lowers the work of this parting, which isn't the easiest. They span 0.27 eV, or 21% of the largest."}}, "structure": {"about": "The lowest form at the interface, relaxed in r²SCAN, in Å, from the guest outwards. The interface is normal to z.", "cell": [[-5.457, -7.718, 0.0], [11.824, -2.573, 0.0], [-0.055, -0.078, 21.991]], "atoms": "P 0.00 0.00 0.00; Ru 0.29 0.09 2.32; Mo 0.88 1.30 -1.91; Mo -0.93 -1.27 -1.92; Mo 0.92 -2.46 0.35; Mo -2.66 0.03 0.34; Mo 2.68 0.00 0.34; Mo -0.90 2.54 0.37; Mo 1.80 -1.27 -1.89; Mo -1.84 1.30 -1.89; Mo -1.82 -2.54 0.35; Mo 1.81 2.59 0.32; Ru -2.30 -1.08 2.63; Ru -2.06 1.66 2.57; Ru -0.05 -2.74 2.62; Ru 0.50 2.85 2.61; Ru 2.49 -1.52 2.59; Ru 2.78 1.27 2.57; Mo -0.05 0.01 -4.13; Mo -0.03 -3.84 -1.88; Mo 3.62 1.30 -1.88; Mo -0.03 3.87 -1.88; Mo -3.66 -1.28 -1.88; Mo 3.59 -2.55 0.37; Mo -3.62 2.53 0.36; Ru -1.28 0.23 4.67; Mo 2.68 0.01 -4.12; Mo 0.87 -2.57 -4.12; Ru 0.90 -1.35 4.66; Mo -0.96 2.58 -4.12; Mo -2.78 0.01 -4.11; Ru 1.18 1.38 4.64; Mo 2.70 -3.84 -1.87; Mo 4.53 -1.27 -1.87; Mo -2.75 3.87 -1.86; Mo -2.75 -3.85 -1.92; Mo -4.57 1.30 -1.86; Ru -4.44 0.60 2.58; Mo 4.47 2.61 0.34; Mo 1.78 2.59 -4.13; Ru -2.54 -3.79 2.51; Mo -1.87 -2.57 -4.13; Mo -4.52 -2.64 0.32; Ru -1.82 4.31 2.64; Ru 2.35 -4.20 2.54; Mo -5.49 -0.03 0.36; Mo 5.50 0.10 0.34; Ru -1.57 -2.51 4.75; Ru 4.93 -0.53 2.62; Ru -1.09 2.94 4.76; Ru 3.40 -0.23 4.71; Ru -4.83 -2.06 2.67; Mo 3.59 -2.56 -4.10; Mo -3.68 2.57 -4.10; Ru -4.35 3.36 2.63; Ru -3.81 -0.84 4.72; Ru -3.59 1.90 4.73; Ru 0.75 -4.09 4.70; Ru 5.36 2.28 2.63; Ru 3.25 -2.93 4.74; Ru 3.72 2.52 4.71; Mo 0.84 1.29 -6.36; Mo -0.98 -1.29 -6.35; Mo 4.51 2.58 -4.12; Mo -4.60 -2.56 -4.11; Mo 1.76 -1.28 -6.35; Mo 6.34 1.30 -1.89; Mo -1.89 1.29 -6.35; Mo -6.39 -1.27 -1.87; Mo 5.42 0.01 -4.10; Ru 0.31 0.12 6.79; Mo -5.50 0.01 -4.10; Ru -4.06 -3.58 4.72; Ru -2.19 -1.04 6.80; Ru -1.99 1.65 6.78; Ru 0.04 -2.67 6.81; Ru 0.50 2.83 6.80; Ru 2.50 -1.52 6.79; Mo 3.57 1.29 -6.34; Ru -3.38 4.62 4.71; Mo -0.07 -3.86 -6.34; Ru 2.82 1.23 6.76; Mo -0.07 3.86 -6.34; Mo -3.71 -1.29 -6.35; Ru -7.00 -0.61 2.62; Ru 5.92 0.84 4.71; Mo 7.22 2.55 0.32; Mo -7.26 -2.50 0.36; Ru -6.08 0.70 4.72; Mo 4.49 -1.28 -6.34; Mo 2.66 -3.85 -6.33; Mo 2.66 3.86 -6.35; Mo -2.79 3.86 -6.34; Mo -4.61 1.29 -6.34; Ru -2.47 -3.79 6.78; Ru -4.50 0.62 6.77; Ru -6.35 -2.04 4.74; Ru -1.79 4.39 6.82; Ru 2.35 -4.21 6.77; Ru 5.01 -0.45 6.78; Ru -4.70 -2.13 6.81; Mo -0.09 -0.01 -8.57; Ru -4.29 3.32 6.81; Mo 7.23 2.58 -4.10; Mo -7.32 -2.56 -4.10; Ru 5.30 2.32 6.80; Mo 2.65 0.00 -8.58; Mo 0.83 -2.58 -8.57; Ru -1.23 0.21 8.91; Mo -1.00 2.56 -8.57; Mo -2.82 -0.01 -8.58; Ru 0.85 -1.33 8.89; Mo 6.30 1.29 -6.34; Ru 1.33 1.46 8.87; Mo 1.73 2.56 -8.58; Mo -6.43 -1.28 -6.34; Mo -1.91 -2.58 -8.57; Ru -1.55 -2.52 8.99; Ru -1.09 2.94 8.99; Ru 3.47 -0.25 8.91; Mo 3.56 -2.57 -8.56; Ru -3.76 -0.73 8.87; Mo -3.72 2.57 -8.58; Ru -6.99 -0.59 6.81; Ru 0.80 -4.09 8.89; Ru -3.57 1.95 8.96; Mo 4.46 2.57 -8.58; Ru 3.31 -2.89 9.03; Ru 3.80 2.53 8.96; Mo -4.64 -2.58 -8.57; Mo 5.38 0.01 -8.58; Mo -5.54 0.00 -8.58; Ru -4.08 -3.56 8.91; Ru -3.36 4.64 8.89; Ru 5.92 0.80 8.86; Ru -6.08 0.71 8.91; Mo -1.00 -1.27 -10.78; Mo 0.72 1.22 -10.81; Mo 1.80 -1.29 -10.80; Ru -6.22 -2.11 8.89; Mo -1.95 1.30 -10.82; Mo 3.51 1.27 -10.83; Mo -0.09 3.88 -10.78; Mo -0.13 -3.85 -10.79; Mo 7.20 2.58 -8.55; Mo -3.78 -1.39 -10.81; Mo -7.37 -2.57 -8.56; Mo 4.46 -1.26 -10.80; Mo 2.60 -3.90 -10.80; Mo 2.64 3.84 -10.82; Mo -2.82 3.83 -10.79; Mo -4.66 1.25 -10.83; Mo 6.32 1.37 -10.79; Mo -6.50 -1.21 -10.80"}, "run_times": ["relaxations with the learned potential PET-MAD, which propose the guest's sites, 3 runs (128 to 154 atoms): 103 to 224 s each on 16 vCPUs (AMD EPYC, Intel Xeon).", "r²SCAN relaxation, 14 runs (128 to 155 atoms): 177 to 1,263 s each on 8 vCPUs (AMD EPYC, Intel Xeon).", "r²SCAN single point, with a search for lower electronic states, in the DFT code, 2 runs (128 to 154 atoms): 340 to 1,393 s each on 16 vCPUs (AMD EPYC).", "r²SCAN single point, with a search for lower electronic states, in the DFT code, 2 runs (128 to 154 atoms): 34 to 91 s each on one H200.", "PBEsol stresses of the perfect crystal, for its lattice, in the DFT code (1 atoms): 5 s on 16 vCPUs (AMD EPYC).", "PBEsol single point, with a search for lower electronic states, in the DFT code, 2 runs (128 to 154 atoms): 605 s each on 16 vCPUs (Intel Xeon).", "PBEsol single point, with a search for lower electronic states, in the DFT code (128 atoms): 25 s on one H200.", "RPBE stresses of the perfect crystal, for its lattice, in the DFT code (1 atoms): 4 s on 16 vCPUs (AMD EPYC).", "RPBE single point, with a search for lower electronic states, in the DFT code, 2 runs (128 to 154 atoms): 415 to 1,498 s each on 16 vCPUs (Intel Xeon).", "RPBE single point, with a search for lower electronic states, in the DFT code (128 atoms): 15 s on one H200.", "r²SCAN single point, with a search for lower electronic states, in the DFT code, 9 runs (154 to 155 atoms): 58 to 97 s each on one H100.", "PBEsol single point, with a search for lower electronic states, in the DFT code, 5 runs (154 to 155 atoms): 26 to 40 s each on one H100.", "RPBE single point, with a search for lower electronic states, in the DFT code, 5 runs (154 to 155 atoms): 27 to 38 s each on one H100.", "r²SCAN relaxation (154 atoms): 15 s on one H200.", "r²SCAN relaxation, 4 runs (154 to 155 atoms): 19 to 21 s each on one H100."]}